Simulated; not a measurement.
{"formula": "TlZnVF6", "space_group": "Imma", "property": "band gap", "method": {"name": "HSE06, without phonons or spin–orbit coupling, but for the values that name the coupling", "program": "dft", "known_error": "In our tests on 44 magnetic insulators of 3d metals, HSE06 missed the measured gap, mostly an edge of absorption, by 0.7 eV on average, and was usually too wide."}, "notes": ["HSE06's band edges were sought on its k-mesh, at points where the ground state's bands lie at or near their edges, and where its own levels pointed to a narrower gap. So a place that symmetry doesn't fix is usually taken from those bands, and is only rough.", "Excitations within a partly filled d shell can absorb light far below this gap.", "That is with the moments along c, and is only an estimate, since a magnet's band edges may be other states in the two methods.", "Coordinates of k are in the reciprocal axes of the conventional cell.", "The remaining notes are on the crystal's structure and ground state.", "r²SCAN+U can choose the wrong magnetic order, or give one to a crystal that really has none."], "structure": {"cell": {"a": 7.184, "b": 7.465, "c": 10.368}, "sites": [["Tl", "4e", 0, 0.25, 0.5876], ["Zn", "4c", 0.25, 0.25, 0.25], ["V", "4a", 0, 0, 0], ["F", "4e", 0, 0.25, 0.3295], ["F", "4e", 0, 0.25, 0.9367], ["F", "16j", 0.1927, 0.0507, 0.1222]], "relaxed_in": "r²SCAN+U (U = 1 eV on V)", "starting_structure": "a calculated one from the Alexandria database"}, "values": {"band_gap_eV": 3.68, "gap_type": "indirect, but nearly direct", "valence_top_at": "Γ", "conduction_bottom_at": "near k = (0, 0.25, 0.56)", "least_direct_gap_eV": 3.7, "least_direct_gap_at": "Γ", "band_gap_with_spin_orbit_eV": 3.67, "sizes_of_the_largest_moments_within_atomic_spheres_μB": {"V": 1.53}}, "ground_state": {"method": "r²SCAN+U", "program": "dft", "energy_above_hull_meV_per_atom": 14, "band_gap_eV": 1.85, "band_gap_with_spin_orbit_eV": 1.84, "magnetic_order": "antiferromagnetic"}, "notes_on_the_results": {"notes": ["The gap with spin–orbit coupling is HSE06's, less the 0.01 eV that the coupling takes from the gap in r²SCAN+U on this structure."]}, "run_times": {"this_property": ["HSE06 single point with band energies (18 atoms, 3×3×3 k-mesh, bands at 7 k-points, spin-polarised): 77 s on 16 vCPUs (Intel Xeon)."]}}